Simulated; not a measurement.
{"formula": "Cd4Be3Si3O12Te", "space_group": "P-43n", "property": "large polarons", "method": {"name": "r²SCAN, by Fröhlich's model and Feynman's solution of it, from the band masses, the Born charges and the vibrations at Γ", "program": "dft", "known_error": "In our tests on six simple semiconductors and halides, the electrons' coupling lay within 20% of the value that follows from measurements in five (listed by Devreese, arXiv:cond-mat/0004497) and was half of it in CuCl (whose measured phonon we took from memory), and holes, edges of d or f bands and compounds of Pb, Bi or Po weren't tested."}, "notes": ["Spin–orbit coupling is left out. Where an edge is made of the levels of Te, other than s levels, it can change that carrier's mass severalfold, and the other values change with the mass.", "Masses are in electron masses, at the polar phonons' energy from each band edge, and α is the Fröhlich coupling. The model leaves out short-range forces, which can trap a carrier whatever its α.", "The remaining notes are on the crystal's structure and ground state.", "The gap in r²SCAN is typically 20 to 30% too narrow, by our tests.", "With spin–orbit coupling a gap in r²SCAN is usually too narrow, so it needn't be nearer the real one than the gap without."], "caution": "The crystal's structure or ground state is in some doubt; see the notes after the results.", "structure": {"cell": {"a": 8.591}, "sites": [["Cd", "8e", 0.1857, 0.1857, 0.1857], ["Be", "6c", 0.25, 0.5, 0], ["Si", "6d", 0.25, 0, 0.5], ["O", "24i", 0.0626, 0.3538, 0.6464], ["Te", "2a", 0, 0, 0]], "relaxed_in": "r²SCAN", "starting_structure": "a calculated one from the Materials Project"}, "values": {"electron_frohlich_coupling": 1.86, "electron_polaron_binding_meV": 97, "electron_polaron_mass_m_e": 0.54, "hole_frohlich_coupling": null, "hole_polaron_binding_meV": null, "hole_polaron_mass_m_e": null, "mean_longitudinal_polar_phonon_meV": 51}, "ground_state": {"method": "r²SCAN", "program": "dft", "energy_above_hull_meV_per_atom": 0, "magnetic_order": "none"}, "notes_on_the_results": {"notes": ["ε∞ is 3.40 and ε₀ is 8.03, and 1/ε∞ − 1/ε₀, as a mean over directions, is 0.169. The longitudinal polar modes that screen most lie between 16 and 125 meV. One mean stands for them only roughly.", "Electrons, at Γ: the conductivity mass is 0.38, and α uses ⟨√m⟩² = 0.38. Summed over the polar modes, α is 1.86, and with a mean phonon of 51 meV the length √(ħ/2mω) is 14.1 Å. The polaron is bound by 96.8 meV, and its mass is 0.54.", "Holes, at R: the conductivity mass is 7.0, and α uses ⟨√m⟩² = 6.8, over 6 bands. Summed over the polar modes, α is 7.92, and with a mean phonon of 51 meV the length √(ħ/2mω) is 3.3 Å. The polaron is bound by 485 meV, and its mass is 290. The bands' mixing, which is left out, would make the polaron heavier. By direction and band, the masses run from about 1.4 to 28 or more, so one mass stands for them only roughly. The polaron's binding and mass are unsure, since so strongly coupled a carrier may well trap itself and hop, which a large polaron's model doesn't describe. None of these numbers for the holes counts as a value, since in r²SCAN another valley at Γ, or a flat stretch of the band, lies within 0.05 eV of their edge, and the model leaves that out.", "The remaining notes are on the crystal's structure and ground state.", "The ground state's band edges weren't searched for again with spin–orbit coupling, so its gap with that may be too wide."]}, "run_times": {"this_property": ["r²SCAN DFPT Γ-point phonons, permittivity and Born charges with their ground state (46 atoms, 3×3×3 k-mesh, further k-points of its own for the field's response): 4.6 min on 16 vCPUs (Intel Xeon).", "r²SCAN single point with band energies, 2 runs (46 atoms, 3×3×3 k-mesh, bands at 49 k-points): 1.7 to 1.8 min each on 16 vCPUs (Intel Xeon).", "r²SCAN single point with band energies, 2 runs (46 atoms, 3×3×3 k-mesh, bands at 3 k-points): 27 to 35 s each on 4 vCPUs (Intel Xeon).", "Together these used 2.2 vCPU-hours."]}}